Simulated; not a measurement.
{"formula": "Ca3ZrSi2O9", "space_group": "P2_1/c", "property": "relaxed structure and ground state", "method": {"name": "B3LYP", "program": "dft", "in_general": "The crystal is relaxed with density functional theory in a plane-wave PAW code, using B3LYP, a hybrid functional that was fitted to molecules, with a fifth of exact exchange, with spin. DFT starts from a learned potential's guess (PET-MAD or PET-OMat) where that lies near the starting structure, and from the starting structure too where the guess goes far. A few collinear magnetic orders are tried wherever a moment survives, and the relaxation keeps the starting symmetry unless such an order lowers it. All this is at 0 K, for perfectly ordered crystals, without zero-point energy, spin–orbit coupling, a Hubbard U or long-range dispersion forces. Here r²SCAN relaxes each crystal first and searches its magnetic orders. B3LYP then relaxes it again on a coarser k-mesh, and its energy is corrected to the usual mesh by the change that r²SCAN shows between the two. In HSE06, where we tested it, that leaves an error of about 2 meV per atom in an insulator, and up to 20 in a metal. Where both functionals give a crystal no moments and a gap of over 0.15 eV, and r²SCAN shows that the coarser mesh displaces its structure, that is corrected in the same way."}, "structure": {"cell": {"a": 7.409, "b": 10.316, "c": 10.495, "beta": 91.06}, "sites": [["Ca", "4e", 0.1188, 0.1762, 0.0897], ["Ca", "4e", 0.3654, 0.0763, 0.3852], ["Ca", "4e", 0.3724, 0.6961, 0.4012], ["Zr", "4e", 0.1235, 0.5622, 0.1162], ["Si", "4e", 0.1664, 0.6244, 0.6812], ["Si", "4e", 0.4031, 0.1349, 0.8109], ["O", "4e", 0.0835, 0.0021, 0.2505], ["O", "4e", 0.0951, 0.1093, 0.5094], ["O", "4e", 0.1084, 0.736, 0.2413], ["O", "4e", 0.1398, 0.6229, 0.5298], ["O", "4e", 0.3078, 0.4981, 0.2627], ["O", "4e", 0.3416, 0.6073, 0.0164], ["O", "4e", 0.3577, 0.2362, 0.2276], ["O", "4e", 0.3795, 0.1657, 0.9597], ["O", "4e", 0.3821, 0.6058, 0.7234]], "relaxed_in": "B3LYP", "starting_structure": "a measured one from the Crystallography Open Database", "before_relaxation": {"space_group": "P2_1/c", "cell": {"a": 7.36, "b": 10.177, "c": 10.451, "beta": 90.87}, "sites": [["Ca", "4e", 0.1198, 0.1744, 0.0884], ["Ca", "4e", 0.3699, 0.0807, 0.3845], ["Ca", "4e", 0.3753, 0.693, 0.4006], ["Zr", "4e", 0.1245, 0.5629, 0.1148], ["Si", "4e", 0.166, 0.624, 0.6811], ["Si", "4e", 0.4, 0.135, 0.8074], ["O", "4e", 0.0825, 0.0033, 0.2541], ["O", "4e", 0.0976, 0.1113, 0.5056], ["O", "4e", 0.1069, 0.7366, 0.2432], ["O", "4e", 0.1391, 0.6206, 0.531], ["O", "4e", 0.3119, 0.501, 0.2603], ["O", "4e", 0.3404, 0.609, 0.0117], ["O", "4e", 0.3557, 0.2356, 0.2253], ["O", "4e", 0.3791, 0.1636, 0.9566], ["O", "4e", 0.3824, 0.6058, 0.7243]]}}, "values": {"volume_Å3_per_atom": 13.37, "density_g_per_cm3": 3.41, "formation_energy_eV_per_atom": -3.423, "band_gap_eV": 6.6, "least_direct_gap_eV": 6.7, "magnetic_order": "none"}, "measured": ["Measured at an unlisted temperature: a = 7.360 Å, b = 10.177 Å, c = 10.451 Å and β = 90.87° (Journal of Solid State Chemistry, 1995; COD 9012205). The relaxed volume is 2.5% larger. In the measured cell, the relaxed fractional coordinates put every atom within 0.06 Å of its measured place."], "notes_on_the_results": {"notes": ["Relaxed Ca₃ZrSi₂O₉: space group P2_1/c, 60 atoms in the primitive cell, 13.37 Å³ per atom, 3.41 g/cm³", "Neighbours: Ca1 has 7 O (6 at 2.34 to 2.54 and 1 at 3.15 Å) [1 more O at 3.76 Å]. Ca2 has 8 O at 2.34 to 3.01 Å. Ca3 has 7 O at 2.33 to 2.77 Å. Zr has 6 O at 2.00 to 2.23 Å [ZrO₆ octahedron, uneven bonds, angles 78 to 104°]. Si1 and Si2 have 4 O at 1.60 to 1.67 Å [SiO₄ tetrahedron, angles 99 to 116°]. O1 and O3 have 1 Si at 1.62 to 1.63 Å, 1 Zr at 2.19 to 2.23 Å (Si–O–Zr 118 to 142°) and 2 Ca at 2.48 to 2.62 Å. O2 has 2 Zr at 2.10 and 2.12 Å (102° apart) and 2 Ca at 2.37 and 2.43 Å. O4 has 1 Si at 1.60 Å and 3 Ca (1 at 2.33, 1 at 2.34 and 1 at 3.15 Å). O5 has 1 Si at 1.62 Å, 1 Zr at 2.14 Å (Si–O–Zr 139°) and 2 Ca at 2.55 and 3.01 Å. O6 has 1 Zr at 2.00 Å and 3 Ca (1 at 2.35, 1 at 2.37 and 1 at 2.41 Å). O7 has 1 Si at 1.62 Å and 3 Ca (1 at 2.34, 1 at 2.35 and 1 at 2.47 Å). O8 has 1 Si at 1.61 Å and 3 Ca (1 at 2.35, 1 at 2.39 and 1 at 2.77 Å). O9 has 2 Si at 1.66 and 1.67 Å (147° apart) and 2 Ca at 2.54 and 2.77 Å. The shortest Ca–Si distance is 3.09 Å, Si–Si 3.19 Å, Zr–Zr 3.28 Å, Zr–Si 3.32 Å, Ca–Zr 3.36 Å and Ca–Ca 3.48 Å.", "Formation energy: −3.423 eV per atom, from fcc Ca (space group Fm-3m), hcp Zr (space group P6_3/mmc), Si (space group Fd-3m) and O₂ molecules.", "Magnetism: no moments.", "r²SCAN had relaxed the crystal to 13.04 Å³ per atom.", "Band gap (B3LYP): 6.60 eV, indirect, from a point near k = (0.5, 0.27, 0) to Γ. The least direct gap is 6.70 eV, at a point near k = (0.5, 0.33, 0). On this structure r²SCAN's gap is 5.16 eV, and its least direct gap is 5.24 eV. Here k is in the reciprocal axes of the conventional cell."]}, "run_times": {"this_calculation": ["The learned potential PET-MAD, first guess at the structure, which DFT may not use (60 atoms): 19 s on 4 vCPUs (AMD EPYC).", "r²SCAN single point, 3 runs (60 atoms): from 29 s (12 k-points, spin-polarised) to 46 s (54 k-points) on 16 vCPUs, summing to 1.9 min.", "r²SCAN single point (60 atoms, 6 k-points): 15 s on 4 vCPUs (AMD EPYC).", "r²SCAN relaxation (60 atoms, 12 k-points, 6 steps): 25 s on 16 vCPUs (AMD EPYC).", "B3LYP relaxation (60 atoms, 6 k-points, 7 steps): 1.8 min on 16 vCPUs (AMD EPYC).", "r²SCAN single point with band energies, 2 runs (60 atoms, 12 k-points): 31 s (bands at 15 k-points) and 45 s (bands at 60 k-points) on 16 vCPUs (AMD EPYC).", "B3LYP single point with band energies (60 atoms, 12 k-points, bands at 3 k-points): 1.9 min on 32 vCPUs (AMD EPYC).", "Together these used 2.5 vCPU-hours."]}}